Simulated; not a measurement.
{"formula": "Zn2SnSiAs4", "space_group": "I-42m", "property": "effective masses", "method": {"name": "r²SCAN without spin–orbit coupling or phonons, as the bare bands' conductivity masses, averaged over each edge's carriers at 300 K", "program": "The DFT code and BoltzTraP2 26.3.1"}, "notes": ["A carrier's mass is the harmonic mean over directions.", "The distance to the next band is the least at one k-point, among the states within 0.1 eV of the edge.", "Spin–orbit coupling on its heavy atoms can change the masses markedly.", "Spin–orbit coupling splits a degenerate valence top, and can make the holes' density-of-states mass lighter.", "Coordinates of k are in the reciprocal axes of the conventional cell."], "caution": "Some of these results are doubtful; see the notes after them.", "values": {"electron_mass_mₑ": 0.16, "electron_masses_by_direction_mₑ": {"in the ab plane": 0.13, "along c": 0.23}, "electron_density_of_states_mass_mₑ": 0.28, "effective_density_of_conduction_states_at_300_K_per_cm3": 3.8e+18, "conduction_bottom_at": "zone-boundary point k = (0.5, 0.5, 0)", "distance_to_the_next_conduction_band_eV": 0.73, "hole_mass_mₑ": 0.33, "hole_masses_by_direction_mₑ": {"in the ab plane": 0.32, "along c": 0.38}, "hole_density_of_states_mass_mₑ": 0.84, "effective_density_of_valence_states_at_300_K_per_cm3": 1.9e+19, "valence_top_at": "Γ", "distance_to_the_next_valence_band_eV": 0.0}, "structure": {"cell": {"a": 5.702, "c": 11.431}, "sites": [["Zn", "4d", 0, 0.5, 0.25], ["Sn", "2a", 0, 0, 0], ["Si", "2b", 0, 0, 0.5], ["As", "8i", 0.2297, 0.2297, 0.3697]], "relaxed_in": "r²SCAN", "starting_structure": "a calculated one from the Alexandria database"}, "ground_state": {"method": "r²SCAN", "program": "dft", "energy_above_hull_meV_per_atom": 15, "magnetic_order": "none"}, "notes_on_the_results": {"notes": ["Two bands meet at the valence top.", "The gap of these bands, 0.38 eV, is well under HSE06's with spin–orbit coupling, 0.65, so a light band's mass is probably too light.", "The remaining notes are on the crystal's structure and ground state.", "In r²SCAN, a gap as narrow as this crystal's is often half the real one, or less."], "on_the_method": {"known_error": "These bands' gap is far from HSE06's, which our tests don't cover, and a light band's mass can then be off by a factor of two or more."}}, "run_times": {"this_property": ["r²SCAN single point with band energies (8 atoms, 147 k-points, bands at 38 k-points): 16 s on 4 vCPUs (AMD EPYC).", "r²SCAN single point with band energies, 5 runs (8 atoms, 147 k-points): from 13 s (bands at 148 k-points) to 20 s (bands at 320 k-points) on 16 vCPUs (AMD EPYC), summing to 79 s.", "BoltzTraP2, band interpolation and Boltzmann transport (8 atoms, 4 bands, 661 irreducible k-points): 23 s on 4 vCPUs (AMD EPYC).", "Together these used 24 vCPU-minutes."]}}